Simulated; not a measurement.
{"formula": "BaSr6Au3", "space_group": "P2_1/m", "property": "Bader charges", "method": {"name": "r²SCAN, with Bader's analysis of the density", "program": "our DFT code", "known_error": "In our tests on over 100 crystals, our DFT code's and VASP's mean charges of an element differed by 0.01 e in the median, and by about 0.3 e at most, in perchlorates, where our DFT code's match a calculation with all the electrons."}, "notes": ["Sites are numbered by element in the order of the structure's list, and are given only where an element's atoms differ by 0.05 e or more.", "A Bader charge is not an oxidation state: in a salt it's usually smaller, and in an alloy it also counts how the atoms share the space.", "Our own script averages the atoms' charges, and gives any maximum of the density on a bond between two like atoms of a non-metal or metalloid to those atoms.", "Electrons between the atoms, as in an electride, count as an atom's unless the density has a maximum there.", "The values leave out spin–orbit coupling."], "structure": {"cell": {"a": 13.168, "b": 4.696, "c": 15.039, "beta": 114.43}, "sites": [["Ba", "2e", 0.188, 0.25, 0.0872], ["Sr", "2e", 0.1034, 0.25, 0.483], ["Sr", "2e", 0.3206, 0.25, 0.7458], ["Sr", "2e", 0.504, 0.25, 0.3741], ["Sr", "2e", 0.6084, 0.25, 0.9921], ["Sr", "2e", 0.7718, 0.25, 0.6495], ["Sr", "2e", 0.9271, 0.25, 0.1959], ["Au", "2e", 0.0292, 0.25, 0.6567], ["Au", "2e", 0.347, 0.25, 0.5009], ["Au", "2e", 0.5009, 0.25, 0.1531]], "relaxed_in": "r²SCAN", "starting_structure": "a calculated one from the Alexandria database"}, "values": {"mean_charges_e": {"Ba": 0.54, "Sr": 1.01, "Au": -2.19}, "charges_of_unlike_sites_e": {"Sr1": 1.22, "Sr2": 1.22, "Sr3": 1.25, "Sr4": 0.7, "Sr5": 0.92, "Sr6": 0.73, "Au1": -2.25, "Au2": -2.17, "Au3": -2.16}, "mean_basin_volumes_Å3": {"Ba": 55.2, "Sr": 32.2, "Au": 58.3}}, "ground_state": {"method": "r²SCAN", "program": "our DFT code", "energy_above_hull_meV_per_atom": 62, "magnetic_order": "none"}, "run_times": {"this_property": ["Our DFT code, r²SCAN single point with Bader charges (20 atoms, 120 k-points): 57 s on 16 vCPUs (Intel Xeon)."]}}